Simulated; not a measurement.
{"formula": "Li4NbO4", "space_group": "I4/m", "property": "electric field gradients and quadrupole couplings", "method": {"name": "r²SCAN", "program": "dft", "known_error": "In our tests on 74 crystals, 83 quadrupole couplings of various elements lay typically 10% from the measured ones, and within 25% four times in five, though small ones can be far off."}, "notes": ["The gradients are for atoms at rest. Vzz is the tensor's principal value of largest size. A coupling is the size of eQVzz/h, for the isotope's tabulated quadrupole moment Q (Stone, IAEA, INDC(NDS)-0833, 2021)."], "caution": "Some of these results are doubtful; see the notes after them.", "values": {"sites": {"Li": {"Vzz_1e21_V_per_m2": 0.17, "asymmetry": 0.09, "isotope": "7Li", "quadrupole_coupling_size_MHz": 0.16, "highest_NQR_line_MHz": 0.08}, "Nb": {"Vzz_1e21_V_per_m2": 43.3, "asymmetry": 0.0, "Vzz_axis": "along c", "isotope": "93Nb", "quadrupole_coupling_size_MHz": 335, "highest_NQR_line_MHz": 55.9}, "O": {"Vzz_1e21_V_per_m2": 4.41, "asymmetry": 0.26, "isotope": "17O", "quadrupole_coupling_size_MHz": 2.73, "highest_NQR_line_MHz": 0.809}}}, "structure": {"cell": {"a": 7.634, "c": 3.266}, "sites": [["Li", "8h", 0.1573, 0.3345, 0], ["Nb", "2a", 0, 0, 0], ["O", "8h", 0.0797, 0.7587, 0]], "relaxed_in": "r²SCAN", "starting_structure": "a calculated one from the Alexandria database"}, "ground_state": {"method": "r²SCAN", "program": "dft", "energy_above_hull_meV_per_atom": 106, "magnetic_order": "none"}, "notes_on_the_results": {"notes": ["By Löwdin's projections, Nb's d orbitals hold 3.35 electrons, and dxy + dx²−y² − (dxz + dyz)/2 − dz² is −0.20, with z along the axis of Vzz. These counts move charge from anions to cations, so they compare only between sites with like neighbours, and to about 0.03 electron. A positive imbalance makes Vzz more positive, but uneven p orbitals, which aren't counted, often outweigh it.", "At Li and O, a coarser mesh of k-points may change the gradient by up to a quarter, or by 0.04 × 10²¹ V/m² where it is small."]}, "run_times": {"this_property": ["r²SCAN single point with electric field gradients, 2 runs (9 atoms): 7 s (2,187 k-points) and 8 s (3,993 k-points) on 16 vCPUs (AMD EPYC).", "r²SCAN single point (9 atoms, 1,029 k-points): 11 s on 4 vCPUs (AMD EPYC).", "Together these used 4.7 vCPU-minutes."]}}